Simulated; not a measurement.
{"formula": "Rb2Ho2PaSe6", "space_group": "C2/m", "property": "magnetic ground state among collinear orders", "method": {"name": "r²SCAN+rVV10", "program": "Our DFT code, and our DFT code for spin–orbit coupling", "known_error": "On compounds of Ce, Yb and the actinides in our tests, it told rightly whether a magnet has a net moment or is an antiferromagnet in 29 of 41, and gave moments to 30 of 43 that have no magnetic order. Its competing phases and elements may have used any of our builds. Put on one zero, their energies agreed within 0.13 meV per atom in nine of ten, but about one magnetic run in fifty ended in another state."}, "notes": ["The moments are spins alone, and a site's is that within a sphere whose radius is about 0.4 of its atom's shortest bond.", "The values with spin–orbit coupling rest on a further run, with no atom moved and the spins started along c. All the others leave it out.", "Few compounds of Pa have been made, so a missing competing phase is likelier than usual.", "Ho is calculated as trivalent, with its 4f electrons held in the core, so their moment and levels are left out. Its PAW file is pslibrary's, regenerated with an added f projector that was set by agreement with VASP.", "A partly filled 5f shell has several states in r²SCAN, and a calculation can end in one that is up to 0.1 eV per atom above the lowest, with another gap and another ranking of the magnetic orders.", "The moments on protactinium are the spins alone, without the orbital moment, which opposes the spin and is usually as large or larger. The real moments on protactinium, and their order, may be quite different, or they may vanish.", "r²SCAN puts the filled 5f levels of protactinium too high and the empty ones too low, so the real gap may be much wider than r²SCAN's.", "With spin–orbit coupling a gap in r²SCAN+rVV10 is usually too narrow, so it needn't be nearer the real one than the gap without."], "caution": "Some of these results are doubtful; see the notes after them.", "values": {"magnetic_order_without_4f_moments": "ferromagnetic", "kind_of_order_is_decided_in_this_method": false, "net_moment_without_4f_moments_μB_per_formula_unit": 1.0, "magnetisation_without_4f_moments_T": 0.032, "site_moments_without_4f_moments_μB": {"Pa": 0.97}, "with_spin_orbit": {"sizes_of_spin_moments_without_4f_moments_μB": {"Pa": 0.89}, "net_spin_moment_without_4f_moments_μB_per_formula_unit": 0.94}, "without_it_on_the_same_k_points": {"sizes_of_spin_moments_without_4f_moments_μB": {"Pa": 0.97}, "net_spin_moment_without_4f_moments_μB_per_formula_unit": 1.0}, "list_of_orders": [{"order": "parallel spins", "energy_meV_per_magnetic_atom": 0}, {"order": "spins opposed in none of the Pa–Pa pairs at 7.18 Å and all at 8.40 Å", "energy_meV_per_magnetic_atom": 0.0}, {"order": "spins opposed in 2/3 of the Pa–Pa pairs at 7.18 Å and none at 8.40 Å", "energy_meV_per_magnetic_atom": 1.9}, {"order": "spins opposed in 2/3 of the Pa–Pa pairs at 7.18 Å and all at 8.40 Å", "energy_meV_per_magnetic_atom": 1.9}]}, "structure": {"cell": {"a": 7.173, "b": 12.44, "c": 8.399, "beta": 106.62}, "sites": [["Rb", "4g", 0, 0.167, 0], ["Ho", "4h", 0, 0.3334, 0.5], ["Pa", "2c", 0, 0, 0.5], ["Se", "4i", 0.27, 0, 0.3056], ["Se", "8j", 0.2323, 0.1671, 0.6944]], "relaxed_in": "r²SCAN+rVV10", "starting_structure": "a calculated one from the Alexandria database"}, "ground_state": {"method": "r²SCAN+rVV10", "program": "Our DFT code, and our DFT code for spin–orbit coupling", "energy_above_hull_meV_per_atom": 2}, "notes_on_the_results": {"notes": ["By their coarse meshes of k-points, the list's energies can be several meV off.", "The magnetic order is undecided, since the lowest states are too close to rank with confidence. One of them has opposed spins and no net moment, and the values are for another.", "This is the lowest state found from seven collinear starts. The list's distances and energies, per Pa, are from rougher runs with fewer k-points, on the structure relaxed from parallel spins. With the full k-points, and relaxed only where that promised a gain, the best other state lies within 0.1 meV per Pa of it. In the rougher runs, an opposed order at +1.9 meV per Pa has a gap in r²SCAN+rVV10 that is 0.06 eV wider than parallel spins'. The list leaves out the state without moments, which lies at +478.", "The earlier builds can't add it with PAW files that hold 4f electrons in the core. The runs started from the ground state's moments, but not from its filling of the f orbitals, and may have ended in another. The two runs' gaps are 0.71 eV with the coupling and 0.86 eV without it, and the gap that is given adds that change to the ground state's own. The run with the coupling was started afresh, and also from the state without it. The starts ended within 0.1 meV per atom of each other, and the first is given."]}}